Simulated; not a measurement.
{"step": "SiI3* → SiI2* + I*", "face": "ZrSi₂(021)", "about": "Part of a network of reactions for the thermal atomic layer deposition of ZrSi2 on itself. The slab was cut from the crystal at rev-vdW-DF2's lattice (a = 3.698, b = 14.789, c = 3.674 Å), and is 8.9 Å thick, with its lowest 56% of atoms held and Si outermost. In rev-vdW-DF2 it had the lowest surface energy, by only 2.8%, of 36 endings of 9 low-index faces that aren't polar, each in its smallest cell, at chemical potentials midway between those of the film's equilibria with its two neighbouring solids. In rev-vdW-DF2's tests of this slab with Cl, CO and an adatom, a finer k-mesh than the energies' moved an energy of adsorption by up to 0.02 eV (1.3%), a wider cell (where the site was the same) by 0.03 eV (2.3%), and more held layers by 0.10 eV (7.1%), where the percentages are of those energies' mean size. By rev-vdW-DF2's static energies this ending would take up more Si even at the film's Si-poor limit, so a lone fragment here binds to a face that would probably be partly covered.", "method": "Plane-wave PAW DFT in our DFT code. rev-vdW-DF2 made the structures and vibrations, from starts that learned potentials proposed, and r²SCAN+rVV10, optB88-vdW and RPBE are single points on those structures. optB88-vdW is close kin to rev-vdW-DF2, so their agreement shows little, and RPBE has no dispersion, so it binds large fragments too weakly. A star marks what is adsorbed. Each fragment is alone in its cell on a clean face, where a film that grows is crowded and rough. Energies are electronic, with no zero-point energy unless they say so. The slab is Zr18Si36, with its lowest 30 atoms held, in a cell of 0.92 nm² by 25 Å, with a dipole correction. Its k-mesh is 2×2 shifted for structures and 3×3 for energies, which are extrapolated from a Gaussian smearing of 0.2 eV. Each energy had a search for lower electronic states. rev-vdW-DF2's also tested for a magnet, and the other methods have spin only where it found one. Wavenumbers are with the slab held still, so by the reduced mass the stretch of a bond to one of its atoms is too low, by up to about half where that atom is much the lighter. Reactants and products are each at their lowest found, and apart, from runs that aren't among those timed here. Atoms count as bonded within 1.22 times the sum of their covalent radii plus 0.1 Å, and hollows of different stacking aren't told apart.", "search": "The learned potential PET-MAD began 18 scans and 40 guesses with the bonds half made, and refined the lowest, which it also tried at 24 other places. Another learned potential climbed from 32 copies of the lowest tops. DFT tried 4 of the lowest paths, and a lower one may exist. Moves between sites and conformers are taken to be faster than the step. One calculator jumped between all these structures, which is the likely cause of any warning on its trajectory's energy.", "known_errors": ["Against 15 barriers of small molecules on Ru, Rh, Ir and NiAl, derived from measurements (three are those of functionals that match molecular beams, one of them RPBE), the mean absolute error was 0.41 eV (46% of the mean size) in rev-vdW-DF2, 0.50 (55%) in r²SCAN+rVV10, 0.35 (39%) in optB88-vdW and 0.16 (18%) in RPBE. On average rev-vdW-DF2 put the 7 from the gas 0.56 eV (77%) too low, the 5 splittings on the surface 0.29 eV (31%) too low and the 3 recombinations 0.28 eV (22%) too high. In rev-vdW-DF2, 29 differences between them of over 0.2 eV (0.87 on average) were 58% off, and 86% had the right sign. So rev-vdW-DF2 missed our pass mark (0.2 eV and 25%, with differences under 50% off and 85% right in sign). RPBE met it. Trends between faces are barely tested. No measured case had a halogen, a precursor or a large ligand, or was on Mo or a silicide.", "A random 162 steps were searched again on PET-MAD alone, about three times as hard and from another seed. In rev-vdW-DF2 its top was over 0.1 eV lower (about 14% of a typical barrier) in 24, and that much higher in 11. Only 10 of the lower ones were converged saddles that lead to the products, and those were at most 0.5 eV lower.", "As a test of the program alone, VASP made r²SCAN+rVV10 single points on the same structures for 1099 steps of smaller fragments without spin. Its barriers differed from our DFT code's by a mean 0.004 eV (0.6% of their mean size), and by at most 0.03."], "outcome": "On the lowest proposed path DFT found no saddle, and its start relaxed straight to the products. The top is no stationary point: DFT relaxed it with its reacting coordinates held where PET-MAD's path was highest, and with springs on any other bond within the adsorbate that was about to part.", "top_above_the_reactants_eV": {"rev-vdW-DF2": -0.06, "r²SCAN+rVV10": -0.02, "optB88-vdW": -0.02, "RPBE": -0.04, "range": "0.04 eV, of values near zero (0.04 eV without RPBE)"}, "reaction_energy_eV": {"rev-vdW-DF2": -0.94, "r²SCAN+rVV10": -1.0, "optB88-vdW": -0.85, "RPBE": -0.99, "range": "0.15 eV, 16% of their mean size (0.15 eV without RPBE)", "signs": "agree"}, "rates": {"about": "By transition-state theory, at kT/h over the highest in free energy of the top and the two sides, with no tunnelling, diffusion or count of equivalent paths. Where two fragments meet, a constant is per site, and is to be multiplied by both coverages. The adsorbate's atoms vibrate harmonically on a rigid slab, with imaginary modes and those under 50 cm⁻¹ raised to that, which understates the entropy of what is loosely bound.", "°C": [200, 300, 400], "forward": {"rev-vdW-DF2_zero_point_change_to_the_top_eV": -0.01, "rev-vdW-DF2_prefactor_over_the_top_at_300_°C_per_s": "2.2e+12", "log10_rate_constant_per_s": {"rev-vdW-DF2": [13.0, 12.9, 12.9], "r²SCAN+rVV10": [12.6, 12.6, 12.6], "optB88-vdW": [12.6, 12.6, 12.6], "RPBE": [12.9, 12.8, 12.8], "range": [0.4, 0.3, 0.3], "range_without_RPBE": [0.4, 0.3, 0.3]}}, "backward": {"rev-vdW-DF2_zero_point_change_to_the_top_eV": -0.01, "rev-vdW-DF2_prefactor_over_the_top_at_300_°C_per_s": "2.6e+12", "log10_rate_constant_per_s": {"rev-vdW-DF2": [3.0, 4.7, 5.9], "r²SCAN+rVV10": [2.0, 3.8, 5.1], "optB88-vdW": [3.6, 5.2, 6.3], "RPBE": [2.4, 4.1, 5.4], "range": [1.6, 1.4, 1.2], "range_without_RPBE": [1.6, 1.4, 1.2]}}}, "in_rev-vdW-DF2": {"apart": {"SiI3*": "Si to 1 Si; I to 1 Zr (×2)", "I*": "I to 1 Si and 1 Zr", "SiI2*": "Si to 2 Si and 1 Zr; I to 1 Zr"}, "along_the_path": {"top": {"eV_against_the_top_on_the_structures_mesh": 0.0, "parting_Si2–I3_Å": 2.93, "bonded": "I to 1 Zr; Si to 1 Si; I to 1 Si and 1 Zr"}, "after": {"eV_against_the_top_on_the_structures_mesh": -0.56, "parting_Si2–I3_Å": 3.58, "bonded": "I to 1 Zr (×2); Si to 1 Si; I to 1 Si and 1 Zr"}}, "at_the_top": {"bonds_to_the_slab_Å": {"I1–Zr(s)": [3.24], "Si2–Si(s)": [2.32], "I3–Si(s)": [2.69], "I3–Zr(s)": [3.06]}, "own_bonds_Å": {"I1–Si2": 2.57, "Si2–I3": 2.93, "Si2–I4": 2.51}, "bader_charge_e": -0.57, "bader_charges_e": {"I1": -0.41, "Si2": 0.59, "I3": -0.35, "I4": -0.4}, "work_function_eV": {"clean": 4.95, "with_it": 4.6}, "d_band_centre_of_the_bonded_atoms_when_clean_eV": 1.31, "largest_move_of_a_slab_atom_Å": 0.38, "wavenumbers_cm-1": "12 26 31 42 51 61 61 80 100 198 276 354", "structure_Å": "I1 0.00 0.00 2.23; Si2 2.45 -0.32 1.52; I3 3.10 2.54 1.59; I4 3.69 -1.44 3.38; Zr(s) -0.19 0.30 -0.99; Si(s) 2.14 -1.27 -0.57; Zr(s) 1.89 3.36 -1.09; Si(s) 4.26 1.79 -0.72"}}, "notes": ["Another path has a saddle in rev-vdW-DF2, at +0.21 eV from this top.", "In rev-vdW-DF2, RPBE the top lies below the reactants or the products, so the barrier is only the rise to the higher of those."], "run_times": ["a search for a fragment's poses with the learned potential PET-MAD (58 atoms): 244 s on 16 vCPUs (AMD EPYC).", "a search for a step's saddles with the learned potential PET-MAD (58 atoms): 315 s on 16 vCPUs (AMD EPYC).", "rev-vdW-DF2 search for a saddle and its ends in our DFT code, with the learned potential PET-MAD choosing the steps, 2 runs (58 atoms): 182 to 528 s each on 16 vCPUs (AMD EPYC, Intel Xeon).", "rev-vdW-DF2 relaxation of a slab in our DFT code (54 atoms): 18 s on 16 vCPUs (AMD EPYC).", "rev-vdW-DF2 single point on a slab in our DFT code, with a search for lower electronic states, 3 runs (54 to 58 atoms): 11 to 97 s each on 16 vCPUs (AMD EPYC).", "r²SCAN+rVV10 single point on a slab in our DFT code, with a search for lower electronic states, 2 runs (54 to 58 atoms): 41 to 105 s each on 16 vCPUs (AMD EPYC, Intel Xeon).", "optB88-vdW single point on a slab in our DFT code, with a search for lower electronic states, 2 runs (54 to 58 atoms): 22 to 50 s each on 16 vCPUs (AMD EPYC, Intel Xeon).", "RPBE single point on a slab in our DFT code, with a search for lower electronic states, 2 runs (54 to 58 atoms): 16 to 59 s each on 16 vCPUs (AMD EPYC, Intel Xeon).", "searches for saddles and their ends with a learned potential, and not DFT (58 atoms): 17 s on one shared H100.", "rev-vdW-DF2 force constants of an adsorbate by finite differences in our DFT code (58 atoms): 477 s on 16 vCPUs (Intel Xeon)."]}